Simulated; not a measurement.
{"material": "amorphous HfO₂", "defect": "Cr in place of Hf", "method": "These results are calculated by density functional theory, in the hybrid HSE06 unless a key names another functional. The film is modelled by 6 periodic cells, with no surface, which were chosen from 12 for a low energy and a wide gap. First the learned potential PET-MAD-S 1.6 quenched them from the melt at about 70 K/ps, with springs to keep hot anions from pairing. r²SCAN then aged each by keeping whichever of over 100 local disturbances lowered it, and r²SCAN+rVV10 relaxed it to zero stress. Plain r²SCAN then relaxed its atoms once more. Each site is a random Hf atom of a cell. The film only relaxes about the defect, and isn't melted or annealed with it, so an impurity that was there during growth may be bonded otherwise. Our plane-wave PAW DFT code relaxed each charge at fixed volume and spin, first in r²SCAN (500 eV) from distorted starts and from the neighbouring charges' structures, and then in HSE06 (450 eV) from the best of those, at Γ. Spin–orbit coupling and zero-point motion are left out. Charged cells have Kumagai and Oba's correction, and vertical levels that of Gake et al., both in our own code, with the film's dielectric constants from perturbation theory in r²SCAN, at Γ in one to three of its cells.", "known_error": "In our tests, mostly on vacancies, H and main-group guests in oxides and nitrides, a site's thermodynamic level in HSE06 moved by 0.05 eV in VASP at the same structures (root mean square), by 0.2 in a cell four times as large, and by 0.2 with 60% more starts, which moved a mean of six sites by 0.1. Most hardly moved, and a few by 1 eV or more. Those starts moved HSE06's vertical levels by 0.4 eV, and formation energies in both HSE06 and r²SCAN by 0.2, apart from two sites in Si₃N₄. Where we compared them, HSE06's gaps of such cells lay from about 1.5 eV under measured ones (SiO₂ and AlN) to about 1 over (Nb₂O₅), so whether a level near an edge is in a real film's gap isn't settled.", "check_against_measurements": "In HSE06, eleven vertical levels in amorphous oxides were 0.9 eV from measured absorption, photoemission and detrapping energies (root mean square), which misses our bar of 0.6, though an absorption also has the attraction that these leave out. The error in a change was 1.2 eV, against 2.1 for predicting none. HSE06's thermodynamic levels in two silicate glasses failed against redox potentials in melts: under 80% of pairs were in order, and changes were worse than predicting none. A melt compensates each charge and these cells don't, and the errors follow the defect's charge, by about 1 eV for each unit.", "definitions": "A level is the Fermi level at which two relaxed charges are equal in energy, whatever barrier lies between them. A vertical level keeps the atoms of its first charge, and has no attraction between electron and hole. Each method's edges are its own highest filled and lowest empty levels of the same cell with nothing added. They can be tail states, and they and the film's own traps can lie on the miscoordinated atoms that a fast quench leaves. U is the level at which a charge gains an electron less that at which it loses one. It is given only at sites where every carrier is on or beside the defect, and the spin on the Cr changes in both steps with no bond between anions made or broken, so its mean needn't be the difference of the mean levels. A carrier counts as spread if under about half of it lies in a sphere of 15 atoms' volume. So small a cell can't hold a shallow, hydrogen-like state. A state with no unpaired electron is spin-restricted. Each method has its own state of each charge, which is the lowest that it found, except that one with a spread carrier has to be 0.7 eV lower to count, and one with a carrier trapped elsewhere 0.5 eV. Charges that weren't tried can be lower, as the film itself can trap further carriers. A bond is any contact within 0.45 Å of the covalent radii's sum that no third atom bridges at over 80°. Formation energies have the Fermi level at the method's own valence edge, and exchange atoms with bcc Cr and hcp Hf. They leave out what the glass itself gained, where undoing the defect shows a gain. If the Cr held all the change, its formal valence would be the charge plus 4. An atom's spin or share is that in its Voronoi cell.", "charges_tried": ["+2", "+1", "0", "−1", "−2"], "site": "4 of 6", "place_angstrom": [8.93, 1.56, 1.19], "bonds_of_the_Hf_that_was_there_in_r2scan": "O at 2.00, O at 2.06, O at 2.08, O at 2.17, O at 2.17, O at 2.23, O at 2.23 Å", "the_host_cells_atoms_by_number_of_bonds_in_r2scan": {"Hf": {"5": 1, "6": 12, "7": 23}, "O": {"2": 1, "3": 48, "4": 23}}, "structure_before_relaxing_made_from_the_r2scan_host": {"lattice_angstrom": [[10.731, 0.354, -0.204], [0.352, 11.184, -0.263], [-0.196, -0.263, 11.079]], "positions_angstrom": {"Hf1": [8.15, 4.39, 10.36], "Hf2": [6.52, 8.17, 0.96], "Hf3": [5.05, 9.75, 4.28], "Hf4": [5.68, 4.62, 1.51], "Hf5": [9.13, 2.59, 6.93], "Hf6": [9.93, 0.0, 9.22], "Hf7": [9.82, 0.9, 3.98], "Hf8": [9.76, 9.43, 1.29], "Hf9": [4.0, 7.22, 2.78], "Hf10": [4.37, 0.43, 7.4], "Hf11": [1.1, 4.89, 3.71], "Hf12": [6.21, 9.71, 9.57], "Hf13": [2.88, 9.16, 7.96], "Hf14": [6.88, 1.65, 9.15], "Hf15": [8.8, 4.62, 2.67], "Hf16": [0.75, 5.02, 8.54], "Hf17": [2.84, 2.95, 1.49], "Hf18": [4.22, 3.53, 9.6], "Hf19": [5.09, 0.73, 1.25], "Hf20": [7.72, 10.66, 6.11], "Hf21": [0.79, 6.07, 0.69], "Hf22": [3.02, 6.62, 5.92], "Hf23": [1.5, 8.84, 3.81], "Hf24": [3.48, 6.77, 10.52], "Hf25": [1.32, 0.41, 6.57], "Hf26": [8.81, 7.66, 9.38], "Hf27": [3.44, 3.35, 5.3], "Hf28": [8.58, 8.11, 4.08], "Hf29": [6.67, 1.88, 3.67], "Hf30": [6.2, 4.93, 4.94], "Hf31": [9.03, 5.56, 6.01], "Hf32": [1.25, 0.03, 1.23], "Hf33": [10.7, 8.42, 6.75], "Hf34": [1.67, 1.64, 9.66], "Hf35": [5.88, 6.75, 8.15], "O36": [5.63, 9.95, 0.49], "O37": [5.1, 6.67, 1.01], "O38": [7.47, 6.11, 9.5], "O39": [10.81, 1.42, 2.28], "O40": [2.19, 3.48, 8.79], "O41": [7.95, 0.95, 5.09], "O42": [9.07, 11.05, 2.36], "O43": [10.54, 1.93, 5.62], "O44": [8.76, 2.49, 3.21], "O45": [7.03, 6.04, 6.59], "O46": [2.13, 6.72, 3.82], "O47": [0.91, 9.97, 7.49], "O48": [4.83, 2.74, 2.04], "O49": [7.5, 5.55, 1.09], "O50": [7.88, 6.13, 4.14], "O51": [3.53, 10.28, 5.97], "O52": [2.49, 0.38, 8.3], "O53": [5.38, 7.78, 9.98], "O54": [5.5, 0.1, 5.78], "O55": [1.67, 4.58, 1.75], "O56": [1.22, 2.21, 0.44], "O57": [6.34, -0.13, 8.14], "O58": [2.55, 7.16, 1.2], "O59": [5.06, 2.26, 8.2], "O60": [8.18, 8.28, 2.1], "O61": [4.12, 7.58, 7.42], "O62": [6.98, 1.55, 1.65], "O63": [10.22, 4.3, 7.11], "O64": [2.44, 3.2, 3.6], "O65": [2.91, 1.73, 6.24], "O66": [9.73, 9.28, 8.5], "O67": [1.78, 5.71, 10.11], "O68": [10.23, 11.03, 0.0], "O69": [3.05, 0.75, 1.72], "O70": [9.72, 6.76, 7.74], "O71": [7.91, 3.78, 5.74], "O72": [10.1, 5.19, 10.02], "O73": [3.5, 1.85, 10.62], "O74": [8.49, 0.78, 7.7], "O75": [9.36, 9.54, 5.64], "O76": [4.84, 5.41, 3.28], "O77": [4.58, 10.01, 8.48], "O78": [1.73, 8.3, 5.84], "O79": [1.09, 10.66, 4.57], "O80": [3.34, 9.27, 3.18], "O81": [6.86, 3.97, 3.11], "O82": [3.91, 4.5, 0.41], "O83": [5.89, 0.49, 10.49], "O84": [5.64, 8.46, 2.71], "O85": [1.08, 9.51, 1.84], "O86": [5.39, 2.95, 4.89], "O87": [10.1, 4.61, 4.29], "O88": [6.19, 3.38, 10.49], "O89": [7.15, 8.39, 8.21], "O90": [10.33, 7.99, -0.09], "O91": [2.65, 8.36, 9.71], "O92": [4.42, 7.64, 4.81], "O93": [6.98, 9.12, 4.89], "O94": [10.78, 1.75, 8.21], "O95": [1.06, -0.29, 10.27], "O96": [4.49, 5.06, 6.08], "O97": [8.91, 12.51, 9.95], "O98": [8.02, 9.16, -0.31], "O99": [4.52, 5.47, 9.13], "O100": [-0.42, 8.39, 3.39], "O101": [1.52, 6.6, 7.56], "O102": [5.43, 0.21, 3.24], "O103": [2.0, 4.79, 5.6], "O104": [8.94, 3.34, 11.97], "O105": [10.29, 6.02, 2.15], "O106": [8.04, 3.32, 8.59], "O107": [10.03, 7.14, 5.25], "Cr108": [8.93, 1.56, 1.19]}}, "gap_in_hse06_ev": 5.55, "gap_in_r2scan_ev": 4.42, "levels": [{"charges": "+2/+1", "above_valence_edge_in_hse06_ev": 1.76, "below_conduction_edge_in_hse06_ev": 3.79, "above_valence_edge_in_r2scan_ev": 0.69}, {"charges": "+1/0", "above_valence_edge_in_hse06_ev": 1.06, "below_conduction_edge_in_hse06_ev": 4.49, "above_valence_edge_in_r2scan_ev": 0.82}, {"charges": "0/−1", "above_valence_edge_in_hse06_ev": 2.29, "below_conduction_edge_in_hse06_ev": 3.26, "above_valence_edge_in_r2scan_ev": 1.96}, {"charges": "−1/−2", "above_valence_edge_in_hse06_ev": 4.05, "below_conduction_edge_in_hse06_ev": 1.5, "above_valence_edge_in_r2scan_ev": 3.51}, {"charges": "+2/0", "above_valence_edge_in_hse06_ev": 1.41, "below_conduction_edge_in_hse06_ev": 4.14, "above_valence_edge_in_r2scan_ev": 0.76}], "vertical_levels": [{"from_charge": "+2", "to_charge": "+1", "above_valence_edge_in_hse06_ev": 3.71, "below_conduction_edge_in_hse06_ev": 1.84}, {"from_charge": "+1", "to_charge": "+2", "above_valence_edge_in_hse06_ev": -0.25, "below_conduction_edge_in_hse06_ev": 5.8, "notes_on_hse06": ["Here it lies within the valence band."]}, {"from_charge": "+1", "to_charge": "0", "above_valence_edge_in_hse06_ev": 2.33, "below_conduction_edge_in_hse06_ev": 3.22}, {"from_charge": "0", "to_charge": "+1", "above_valence_edge_in_hse06_ev": -0.06, "below_conduction_edge_in_hse06_ev": 5.61, "notes_on_hse06": ["Here it lies within the valence band."]}, {"from_charge": "0", "to_charge": "−1", "above_valence_edge_in_hse06_ev": 4.37, "below_conduction_edge_in_hse06_ev": 1.18}, {"from_charge": "−1", "to_charge": "0", "above_valence_edge_in_hse06_ev": 0.66, "below_conduction_edge_in_hse06_ev": 4.89}, {"from_charge": "−1", "to_charge": "−2", "above_valence_edge_in_hse06_ev": 5.81, "below_conduction_edge_in_hse06_ev": -0.26, "notes_on_hse06": ["Here it lies within the conduction band."]}, {"from_charge": "−2", "to_charge": "−1", "above_valence_edge_in_hse06_ev": 1.86, "below_conduction_edge_in_hse06_ev": 3.69}], "u_by_charge_in_hse06_ev": {"0": 1.23, "−1": 1.75}, "states_in_hse06": [{"charge": "+2", "unpaired_electrons": 2, "lowest_of_the_charges_tried_at_fermi_levels": "below 1.41 eV", "formation_energy_in_r2scan_ev": 3.78, "correction_included_in_hse06_ev": -0.05, "bonds_of_the_added_Cr": "O at 1.74, O at 1.75, O at 1.84, O at 1.88, O at 2.00 Å", "new_bonds_between_anions": ["O39–O44 at 1.44 Å"], "atoms_with_most_spin": [{"atom": "Cr108", "spin": 1.91}], "other_minima": [{"uncorrected_energy_over_this_in_hse06_ev": 0.9, "unpaired_electrons": 0}], "unpaired_electrons_tried_in_either_method": [0, 2], "starts": {"HSE06": 2, "r²SCAN": 18}, "largest_force_ev_per_angstrom": 0.005, "relaxed_positions_of_atoms_that_moved_over_0.15_angstrom": {"Hf2": [6.64, 8.09, 0.81], "Hf3": [5.04, 9.65, 4.4], "Hf4": [5.85, 4.38, 1.51], "Hf5": [9.22, 2.71, 7.03], "Hf6": [9.72, 0.1, 9.24], "Hf7": [9.65, 0.34, 4.29], "Hf8": [9.86, 9.22, 1.13], "Hf9": [4.28, 7.07, 2.81], "Hf13": [2.82, 8.91, 8.2], "Hf14": [6.69, 1.76, 9.11], "Hf15": [8.88, 4.35, 2.74], "Hf16": [0.78, 5.21, 8.55], "Hf19": [4.91, 0.55, 1.23], "Hf23": [1.65, 8.61, 3.38], "Hf24": [3.56, 6.71, 10.65], "Hf25": [1.46, 0.13, 6.34], "Hf26": [8.77, 7.77, 9.19], "Hf27": [3.32, 3.38, 5.42], "Hf28": [8.11, 8.09, 3.73], "Hf29": [6.2, 1.61, 3.83], "Hf31": [9.02, 5.68, 5.92], "Hf32": [1.02, 0.31, 1.22], "Hf33": [10.64, 8.6, 6.52], "Hf34": [1.52, 1.74, 9.65], "O37": [5.33, 6.56, 1.01], "O39": [9.96, 1.3, 2.36], "O41": [7.79, 0.95, 4.91], "O42": [9.25, 9.83, 3.04], "O43": [10.46, 1.52, 5.87], "O44": [9.88, 2.38, 3.32], "O46": [2.49, 6.52, 3.79], "O47": [1.12, 9.86, 7.43], "O48": [4.91, 2.51, 2.05], "O49": [7.66, 5.2, 1.15], "O50": [7.8, 5.95, 4.01], "O51": [3.62, 10.14, 5.95], "O52": [2.34, 0.67, 8.19], "O54": [5.47, 0.27, 5.71], "O55": [1.95, 4.76, 1.75], "O56": [1.13, 2.31, 0.62], "O57": [6.18, -0.12, 8.13], "O58": [2.81, 7.22, 1.33], "O59": [4.89, 2.29, 8.17], "O60": [8.41, 7.83, 1.73], "O62": [7.17, 1.0, 1.89], "O65": [2.91, 1.57, 6.02], "O66": [9.59, 9.46, 8.28], "O68": [10.05, 11.13, 0.13], "O70": [9.81, 6.89, 7.6], "O73": [3.31, 1.94, 10.65], "O74": [8.28, 0.97, 7.68], "O75": [9.59, 10.18, 5.64], "O76": [5.1, 5.24, 3.25], "O77": [4.37, 10.1, 8.58], "O78": [1.46, 8.1, 5.39], "O79": [1.19, 10.5, 4.3], "O80": [3.54, 9.08, 3.11], "O81": [7.02, 3.49, 3.16], "O82": [4.05, 4.47, 0.48], "O83": [5.65, 0.51, 10.5], "O84": [6.11, 8.29, 2.81], "O85": [1.0, 9.72, 1.8], "O86": [5.25, 2.94, 4.98], "O87": [10.13, 4.85, 4.34], "O90": [10.41, 8.02, -0.43], "O91": [2.69, 8.35, 9.99], "O92": [4.58, 7.59, 4.83], "O93": [6.99, 9.17, 5.05], "O94": [10.42, 1.95, 8.62], "O95": [0.87, -0.2, 10.32], "O97": [8.5, 12.15, 9.92], "O100": [0.32, 7.4, 2.37], "O101": [1.61, 6.95, 7.62], "O102": [5.16, -0.01, 3.22], "O104": [8.67, 2.81, 11.91], "O105": [10.33, 5.3, 1.82], "O107": [9.51, 7.54, 5.13], "Cr108": [8.57, 1.35, 0.92]}}, {"charge": "+1", "unpaired_electrons": 1, "carriers": "on or beside the defect", "formation_energy_in_r2scan_ev": 4.46, "correction_included_in_hse06_ev": -0.13, "bonds_of_the_added_Cr": "O at 1.68, O at 1.69, O at 1.73, O at 1.77, O at 2.11 Å", "atoms_with_most_spin": [{"atom": "Cr108", "spin": 1.01}], "other_minima": [{"uncorrected_energy_over_this_in_hse06_ev": 1.34, "unpaired_electrons": 1}], "unpaired_electrons_tried_in_either_method": [1], "starts": {"HSE06": 2, "r²SCAN": 16}, "largest_force_ev_per_angstrom": 0.03, "relaxed_positions_of_atoms_that_moved_over_0.15_angstrom": {"Hf1": [8.24, 4.51, 10.35], "Hf2": [6.69, 8.09, 0.85], "Hf3": [5.15, 9.66, 4.52], "Hf4": [5.78, 4.52, 1.46], "Hf6": [9.98, -0.01, 9.03], "Hf7": [9.62, 0.45, 4.18], "Hf8": [9.96, 9.32, 1.01], "Hf9": [4.29, 7.16, 2.84], "Hf12": [6.04, 9.77, 9.66], "Hf13": [2.81, 9.02, 8.18], "Hf14": [6.84, 1.67, 9.37], "Hf15": [8.81, 4.47, 2.85], "Hf16": [0.75, 5.24, 8.56], "Hf19": [4.95, 0.55, 1.47], "Hf20": [7.81, 10.6, 6.38], "Hf23": [1.7, 8.69, 3.34], "Hf24": [3.54, 6.73, 10.68], "Hf25": [1.53, 0.2, 6.23], "Hf26": [8.71, 7.89, 9.12], "Hf28": [8.24, 8.19, 3.7], "Hf29": [6.64, 1.83, 3.85], "Hf32": [1.11, 0.18, 0.93], "Hf33": [10.66, 8.6, 6.43], "Hf34": [1.52, 1.88, 9.55], "O36": [5.65, 9.83, 0.64], "O37": [5.3, 6.62, 1.06], "O39": [10.07, 0.87, 1.86], "O40": [2.16, 3.71, 8.7], "O41": [7.8, 0.9, 5.21], "O42": [9.25, 9.95, 2.93], "O43": [10.47, 1.6, 5.78], "O44": [8.8, 2.27, 3.32], "O46": [2.46, 6.6, 3.8], "O48": [4.87, 2.61, 1.94], "O49": [7.61, 5.39, 1.11], "O50": [7.82, 6.03, 4.03], "O51": [3.57, 10.15, 6.05], "O52": [2.35, 0.88, 8.02], "O54": [5.54, -0.02, 6.01], "O55": [1.91, 4.78, 1.7], "O57": [6.27, -0.1, 8.38], "O58": [2.83, 7.32, 1.37], "O60": [8.47, 7.92, 1.7], "O62": [7.19, 1.14, 1.82], "O63": [10.19, 4.44, 7.15], "O65": [3.03, 1.57, 5.85], "O66": [9.36, 9.5, 7.97], "O67": [1.76, 5.85, 10.2], "O68": [10.5, 10.57, -0.55], "O70": [9.78, 6.93, 7.59], "O73": [3.3, 2.07, 10.54], "O74": [8.36, 0.92, 7.86], "O75": [9.66, 10.15, 5.5], "O76": [4.96, 5.3, 3.29], "O77": [4.32, 10.21, 8.66], "O78": [1.55, 8.24, 5.4], "O79": [1.18, 10.6, 4.2], "O80": [3.62, 9.19, 3.19], "O81": [6.87, 3.77, 3.1], "O83": [5.68, 0.53, 10.7], "O84": [6.18, 8.31, 2.86], "O85": [1.16, 9.69, 1.69], "O87": [10.16, 4.79, 4.37], "O89": [6.93, 8.49, 8.14], "O90": [10.26, 7.9, -0.46], "O91": [2.68, 8.36, 9.94], "O92": [4.62, 7.61, 4.89], "O93": [7.11, 9.11, 5.1], "O94": [10.44, 1.99, 8.56], "O95": [1.2, -0.12, 10.05], "O97": [8.73, 12.27, 10.38], "O98": [8.0, 9.28, -0.44], "O100": [0.33, 7.49, 2.33], "O101": [1.57, 6.94, 7.55], "O102": [5.42, 0.18, 3.42], "O104": [8.75, 3.09, 12.05], "O105": [10.31, 5.4, 1.93], "O106": [8.01, 3.31, 8.74], "O107": [9.64, 7.49, 5.05], "Cr108": [8.67, 1.71, 1.29]}}, {"charge": "0", "unpaired_electrons": 2, "carriers": "on or beside the defect", "lowest_of_the_charges_tried_at_fermi_levels": "above 1.41 eV and below 2.29 eV", "formation_energy_in_r2scan_ev": 5.29, "bonds_of_the_added_Cr": "O at 1.73, O at 1.77, O at 1.78, O at 2.00, O at 2.00 Å", "atoms_with_most_spin": [{"atom": "Cr108", "spin": 1.94}], "unpaired_electrons_tried_in_either_method": [0, 2], "starts": {"HSE06": 1, "r²SCAN": 17}, "largest_force_ev_per_angstrom": 0.01, "relaxed_positions_of_atoms_that_moved_over_0.15_angstrom": {"Hf1": [8.27, 4.49, 10.36], "Hf2": [6.7, 8.04, 0.85], "Hf3": [5.13, 9.67, 4.52], "Hf4": [5.78, 4.5, 1.45], "Hf7": [9.63, 0.45, 4.17], "Hf8": [9.98, 9.29, 1.07], "Hf9": [4.28, 7.15, 2.84], "Hf12": [6.04, 9.76, 9.66], "Hf13": [2.81, 8.97, 8.17], "Hf14": [6.85, 1.66, 9.38], "Hf15": [8.8, 4.49, 2.8], "Hf16": [0.76, 5.22, 8.56], "Hf19": [4.99, 0.53, 1.47], "Hf20": [7.79, 10.62, 6.37], "Hf23": [1.69, 8.66, 3.4], "Hf24": [3.54, 6.72, 10.66], "Hf25": [1.49, 0.18, 6.29], "Hf26": [8.73, 7.89, 9.15], "Hf28": [8.22, 8.18, 3.72], "Hf29": [6.63, 1.81, 3.81], "Hf31": [9.02, 5.7, 5.93], "Hf32": [1.1, 0.15, 0.99], "Hf33": [10.66, 8.62, 6.47], "Hf34": [1.49, 1.85, 9.58], "O36": [5.66, 9.8, 0.65], "O37": [5.28, 6.61, 1.05], "O39": [10.13, 0.84, 1.98], "O40": [2.14, 3.68, 8.7], "O41": [7.8, 0.87, 5.15], "O42": [9.27, 9.91, 2.98], "O43": [10.47, 1.61, 5.76], "O44": [8.8, 2.29, 3.3], "O46": [2.46, 6.57, 3.81], "O47": [1.08, 9.92, 7.44], "O48": [4.87, 2.6, 1.95], "O50": [7.81, 6.03, 4.03], "O51": [3.57, 10.14, 6.04], "O52": [2.35, 0.84, 8.08], "O54": [5.53, 0.0, 6.02], "O55": [1.93, 4.74, 1.72], "O56": [1.13, 2.24, 0.56], "O57": [6.27, -0.12, 8.38], "O58": [2.8, 7.26, 1.35], "O60": [8.47, 7.91, 1.73], "O62": [7.13, 1.1, 1.88], "O63": [10.19, 4.46, 7.13], "O65": [3.01, 1.56, 5.91], "O66": [9.38, 9.54, 8.04], "O68": [10.47, 10.54, -0.44], "O70": [9.79, 6.95, 7.6], "O72": [10.2, 5.06, 10.01], "O73": [3.28, 2.05, 10.54], "O74": [8.31, 0.96, 7.81], "O75": [9.65, 10.15, 5.54], "O76": [4.95, 5.3, 3.28], "O77": [4.33, 10.17, 8.66], "O78": [1.54, 8.18, 5.43], "O79": [1.18, 10.56, 4.25], "O80": [3.61, 9.15, 3.2], "O81": [6.86, 3.78, 3.1], "O83": [5.65, 0.52, 10.68], "O84": [6.17, 8.28, 2.86], "O85": [1.2, 9.63, 1.72], "O87": [10.14, 4.8, 4.35], "O89": [6.95, 8.48, 8.15], "O90": [10.27, 7.88, -0.42], "O91": [2.68, 8.36, 9.95], "O92": [4.62, 7.59, 4.89], "O93": [7.09, 9.11, 5.11], "O94": [10.43, 2.01, 8.53], "O95": [1.08, -0.11, 10.09], "O97": [8.79, 12.24, 10.23], "O100": [0.34, 7.46, 2.38], "O101": [1.59, 6.92, 7.58], "O102": [5.36, 0.14, 3.46], "O104": [8.71, 3.11, 12.01], "O105": [10.33, 5.39, 1.91], "O107": [9.62, 7.5, 5.08], "Cr108": [8.71, 1.72, 1.38]}}, {"charge": "−1", "unpaired_electrons": 3, "carriers": "on or beside the defect", "lowest_of_the_charges_tried_at_fermi_levels": "above 2.29 eV and below 4.05 eV", "formation_energy_in_r2scan_ev": 7.25, "correction_included_in_hse06_ev": 0.25, "bonds_of_the_added_Cr": "O at 1.90, O at 1.94, O at 1.99, O at 2.08, O at 2.09, O at 2.13 Å", "atoms_with_most_spin": [{"atom": "Cr108", "spin": 2.82}], "other_minima": [{"uncorrected_energy_over_this_in_hse06_ev": 0.31, "unpaired_electrons": 3}], "unpaired_electrons_tried_in_either_method": [1, 3], "starts": {"HSE06": 2, "r²SCAN": 18}, "largest_force_ev_per_angstrom": 0.024, "relaxed_positions_of_atoms_that_moved_over_0.15_angstrom": {"Hf3": [5.17, 9.93, 4.23], "Hf14": [6.98, 1.58, 9.24], "Hf30": [5.92, 5.17, 4.85], "O39": [10.77, 1.57, 2.18], "O42": [9.1, 11.16, 2.22], "O51": [3.87, 10.12, 5.95], "O54": [5.64, 0.31, 5.76], "O65": [2.91, 1.6, 6.14], "O68": [10.47, 10.74, -0.13], "O76": [4.62, 5.23, 3.1], "O80": [3.41, 9.11, 3.44], "O85": [1.14, 9.65, 2.01], "O92": [4.68, 6.97, 4.79], "O96": [4.37, 4.86, 6.2], "O97": [8.92, 12.31, 10.13], "Cr108": [8.8, 1.74, 1.37]}}, {"charge": "−2", "unpaired_electrons": 4, "carriers": "on or beside the defect", "lowest_of_the_charges_tried_at_fermi_levels": "above 4.05 eV", "formation_energy_in_r2scan_ev": 10.76, "correction_included_in_hse06_ev": 0.65, "bonds_of_the_added_Cr": "O at 1.95, O at 1.97, O at 2.00, O at 2.03 Å", "atoms_with_most_spin": [{"atom": "Cr108", "spin": 3.65}], "unpaired_electrons_tried_in_either_method": [0, 2, 4], "starts": {"HSE06": 1, "r²SCAN": 15}, "largest_force_ev_per_angstrom": 0.031, "relaxed_positions_of_atoms_that_moved_over_0.15_angstrom": {"Hf3": [5.17, 9.91, 4.24], "Hf7": [9.92, 1.15, 3.84], "Hf25": [1.21, 0.48, 6.64], "Hf29": [6.77, 2.06, 3.73], "Hf30": [5.94, 5.19, 4.85], "O39": [11.16, 1.63, 2.45], "O41": [8.04, 1.06, 5.15], "O42": [9.2, 11.05, 2.44], "O44": [8.74, 2.66, 3.3], "O51": [3.82, 10.13, 5.96], "O54": [5.6, 0.27, 5.78], "O62": [6.93, 1.58, 1.8], "O68": [10.35, 10.92, 0.01], "O76": [4.63, 5.25, 3.1], "O79": [1.0, 10.66, 4.7], "O80": [3.41, 9.12, 3.44], "O81": [6.81, 4.11, 3.1], "O85": [1.17, 9.62, 2.0], "O86": [5.33, 3.07, 4.79], "O92": [4.68, 6.99, 4.8], "O96": [4.38, 4.89, 6.22], "O97": [8.89, 12.33, 9.92], "O104": [8.93, 3.49, 11.93], "Cr108": [8.61, 0.97, 1.02]}}]}